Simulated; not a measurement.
{"formula": "SrSi2O5", "space_group": "Cmce", "property": "surface energy and band edges", "of": {"face": "(1 1 0)", "termination": "half a plane of Si2O4, with SrSiO3 at 0.78 Å, SrSiO3 at 1.58 Å and Si2O4 at 2.32 Å beneath it as cut"}, "method": {"name": "r²SCAN on a slab, with HSE06 for the band edges that are marked so", "program": "dft", "known_error": "In our tests on ten faces, ionisation energies were on average 0.4 eV off in HSE06 and 0.8 in r²SCAN, and up to 1.1 and 1.7 too low (MgO), and seven faces' affinities 0.3 and 0.4 eV off on average, and up to 0.9 and 1.2; the surface energy is untested."}, "notes": ["Those differ slightly, which adds to the error of any difference between the runs, and can by itself fail a check.", "The band edges are the crystal's own, and leave out the face's states in the gap.", "The cut leaves half of one plane on each side, and a face that ends in a whole plane can have very different values.", "The cut breaks 16.7 Sr–O (2.63 to 2.78 Å) and 11.1 Si–O (1.66 to 1.93 Å) bonds per nm², for the two new faces together.", "The slab is bare and stoichiometric. A learned potential (PET-OMat) chose its cut and starting positions, from which r²SCAN relaxed it, with its middle held. A reconstruction may have been missed.", "The remaining notes are on the crystal's structure and ground state.", "The gap in r²SCAN is typically 20 to 30% too narrow, by our tests."], "caution": "Some of these results are doubtful; see the notes after them.", "values": {"surface_energy_J_per_m2": 1.07, "ionisation_energy_eV": 6.91, "electron_affinity_eV": 1.72, "ionisation_energy_hse06_eV": 7.74, "electron_affinity_hse06_eV": 1.51, "gap_at_face_eV": 4.68, "filled_surface_states_above_valence_top_eV": 0.41, "empty_surface_states_below_conduction_bottom_eV": 0.11, "tensile_surface_stress_averaged_over_directions_N_per_m": -0.1, "outer_atoms_move_out_from_slab_middle_A": {"O": {"least": 0.17, "greatest": 0.42}, "Si": -0.63}}, "structure": {"cell": {"a": 5.242, "b": 9.29, "c": 13.467}, "sites": [["Sr", "8f", 0, 0.1591, 0.0836], ["Si", "8f", 0, 0.008, 0.6381], ["Si", "8f", 0, 0.1764, 0.8172], ["O", "8e", 0.25, 0.2515, 0.25], ["O", "8f", 0, 0.0144, 0.7569], ["O", "8f", 0, 0.1626, 0.3977], ["O", "16g", 0.2455, 0.0924, 0.9066]], "relaxed_in": "r²SCAN", "starting_structure": "a measured one from the Crystallography Open Database", "slab": {"atoms": 160, "thickness_A": 22.8, "surface_cell": {"a": 5.33, "b": 13.47, "gamma": 90.0}}}, "ground_state": {"method": "r²SCAN", "program": "dft", "energy_above_hull_meV_per_atom": 117, "magnetic_order": "none"}, "notes_on_the_results": {"notes": ["Relaxing forms new Si–O bonds of 1.67 Å in place of severed ones.", "It moves Si atoms by up to 1.2 Å, so the values are of a face that has rearranged, and may no longer end as it was cut.", "The remaining notes are on the crystal's structure and ground state.", "Learned potentials relaxed some other structures of this formula and put them higher, and DFT didn't calculate them, so one may still be lower."]}, "run_times": {"this_property": ["The learned potential PET-OMat, first guess at the structure, which DFT may not use (32 atoms): 12 s on 4 vCPUs (AMD EPYC).", "The learned potential PET-OMat, screening and relaxations of candidate slabs, 4 runs: from 4.1 min (at most 128 atoms, 1 face) to 13 min (at most 128 atoms, 12 faces) on 16 vCPUs (AMD EPYC), summing to 28 min.", "r²SCAN relaxation in a fixed cell, 6 runs (cell with vacuum): from 12 s (32 atoms, 16 k-points, 10 steps) to 1.8 min (160 atoms, 6 k-points, 8 steps) on 16 vCPUs (AMD EPYC), summing to 4.5 min.", "r²SCAN single point, 5 runs (32 atoms): from 8 s (9 k-points, cell with vacuum) to 17 s (56 k-points) on 4 vCPUs (AMD EPYC), summing to 64 s.", "r²SCAN single point, 7 runs (cell with vacuum): from 14 s (96 atoms, 3 k-points) to 89 s (160 atoms, 8 k-points) on 16 vCPUs (AMD EPYC), summing to 4.6 min.", "r²SCAN single point with band energies, 3 runs (cell with vacuum): from 38 s (64 atoms, 16 k-points, bands at 24 k-points) to 3.0 min (160 atoms, 8 k-points, bands at 22 k-points) on 16 vCPUs (AMD EPYC), summing to 6.2 min.", "r²SCAN single point with band energies, 2 runs (32 atoms, bands at 1 k-point): 9 s (24 k-points) and 10 s (32 k-points) on 4 vCPUs (AMD EPYC).", "HSE06 single point (32 atoms, 24 k-points): 17 s on 16 vCPUs (AMD EPYC).", "HSE06 single point, 3 runs (cell with vacuum): from 63 s (32 atoms, 9 k-points) to 42 min (96 atoms, 3 k-points) on 16 vCPUs (AMD EPYC), summing to 77 min.", "Together these used 32 vCPU-hours.", "These runs were for 3 cuts of its faces together."]}}